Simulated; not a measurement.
{"formula": "SrCu4TiO(PO4)4", "space_group": "P42_12", "property": "electronic permittivity and Born charges", "method": {"name": "HSE06 perturbation theory, with the ions held, on the structure from r²SCAN, in its magnetic order", "program": "dft", "known_error": "In our tests of HSE06 on 15 magnetic insulators, beside four in which it gave no value or didn't finish, the electronic permittivity was typically 6% from the measured one, and no crystal's mean error was much over 10%, except in two compounds of Eu, whose values were 20 and 51% too high."}, "notes": ["The indices and the reflectance, at normal incidence, hold well below the gap and above the vibrations, and the polarisability is by Clausius and Mossotti's relation. A single permittivity is a mean over directions, and the single index and the reflectance follow from the mean electronic permittivity. The principal indices are listed lowest first, and the birefringence is their spread.", "Tensors have x along a and y in the plane of a and b, and a Born tensor is that of the atom at its site's listed position, with a row for each direction of the field. An element's sites are numbered in the structure's order.", "The structure's stability wasn't tested in HSE06.", "The remaining notes are on the crystal's structure and ground state.", "r²SCAN can choose the wrong magnetic order, or give one to a crystal that really has none."], "caution": "The crystal's structure or ground state is in some doubt; see the notes after the results.", "values": {"electronic_permittivity": 3.16, "refractive_index": 1.78, "principal_refractive_indices": [1.774, 1.78, 1.78], "birefringence": 0.006, "reflectance_below_the_gap": 0.078, "electronic_polarisability_Å3_per_formula_unit": 31.8, "electronic_permittivity_tensor": [[3.17, 0, 0], [0, 3.17, 0], [0, 0, 3.15]], "born_charges_e": [{"site": "Sr", "mean": 2.73, "tensor": [[2.7, -0.18, 0], [-0.18, 2.7, 0], [0, 0, 2.8]]}, {"site": "Cu", "mean": 2.04, "tensor": [[2.71, 0.12, -0.07], [0.07, 1.56, 0.36], [0, 0.11, 1.86]]}, {"site": "Ti", "mean": 4.43, "tensor": [[4.39, 0.4, 0], [-0.4, 4.39, 0], [0, 0, 4.51]]}, {"site": "P", "mean": 3.85, "tensor": [[3.78, 0.44, -0.17], [0.6, 3.77, -0.31], [-0.14, 0.21, 4.0]]}, {"site": "O1", "mean": -2.04, "tensor": [[-1.23, -0.01, 0], [0.01, -1.23, 0], [0, 0, -3.65]]}, {"site": "O2", "mean": -2.0, "tensor": [[-1.88, -0.92, 0.85], [-0.87, -2.24, 0.92], [0.8, 0.75, -1.88]]}, {"site": "O3", "mean": -1.75, "tensor": [[-2.63, -0.06, 0.16], [-0.2, -1.28, 0.29], [0.03, 0.18, -1.33]]}, {"site": "O4", "mean": -1.74, "tensor": [[-1.49, 0.02, -0.44], [0.03, -1.46, -0.48], [-0.39, -0.55, -2.28]]}, {"site": "O5", "mean": -1.69, "tensor": [[-2.57, -0.03, 0.11], [0.13, -1.21, -0.21], [0.03, -0.05, -1.29]]}]}, "structure": {"cell": {"a": 9.519, "c": 7.025}, "sites": [["Sr", "2a", 0, 0, 0], ["Cu", "8g", 0.0196, 0.2675, 0.3993], ["Ti", "2c", 0, 0.5, 0.9863], ["P", "8g", 0.1837, 0.7266, 0.744], ["O", "2c", 0, 0.5, 0.2285], ["O", "8g", 0.0956, 0.673, 0.9109], ["O", "8g", 0.1146, 0.8455, 0.2644], ["O", "8g", 0.1312, 0.6573, 0.5543], ["O", "8g", 0.1612, 0.1865, 0.2339]], "relaxed_in": "r²SCAN", "starting_structure": "a measured one from the Crystallography Open Database"}, "ground_state": {"method": "r²SCAN", "program": "dft", "energy_above_hull_meV_per_atom": 0, "magnetic_order": "antiferromagnetic"}, "notes_on_the_results": {"notes": ["The remaining notes are on the crystal's structure and ground state.", "Without a U, the gap in r²SCAN of a compound with moments on an open d shell can be several times too narrow."]}, "run_times": {"this_property": ["HSE06 single point (54 atoms, 8 k-points, spin-polarised): 1.8 min on 16 vCPUs (AMD EPYC).", "HSE06 DFPT permittivity and Born charges with their ground state (54 atoms, 8 k-points, further k-points of its own for the field's response, spin-polarised): 16 min on 32 vCPUs (AMD EPYC).", "Together these used 8.8 vCPU-hours."]}}